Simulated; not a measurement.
{"formula": "Ag2CuSnSe4", "space_group": "I-4", "property": "surface energy and work function", "of": {"face": "(1 1 0)", "terminations": ["AgCuSe2, with Se at 1.96 Å beneath it as cut", "Se, with AgSn at 0.14 Å beneath it as cut"]}, "method": {"name": "r²SCAN+rVV10 on a slab", "program": "dft", "known_error": "In our r²SCAN tests, work functions were 0.2 eV too low on average and up to 0.7 (37 faces of 16 crystals), and five elements' mean surface energies within 21% of measurement; compounds' are untested."}, "notes": ["The surface stress is rough: in our test on one face of a metal, it went from 0.8 to 1.9 N/m with the mesh and the thickness.", "The cut breaks 4.2 Ag–Se (2.61 Å), 2.1 Cu–Se (2.37 Å) and 2.1 Sn–Se (2.57 Å) bonds per nm², for the two new faces together.", "The slab's two sides differ, so its energy and stress are their means, and any pair of numbers is in the order of the terminations.", "The slab is bare and stoichiometric. A learned potential (PET-OMat) chose its cut and starting positions, from which r²SCAN+rVV10 relaxed it, with its middle held. A reconstruction may have been missed, and no other thickness was tried.", "The values leave out spin–orbit coupling."], "structure": {"cell": {"a": 5.938, "c": 11.357}, "sites": [["Ag", "2a", 0, 0, 0], ["Ag", "2c", 0, 0.5, 0.25], ["Cu", "2b", 0, 0, 0.5], ["Sn", "2d", 0, 0.5, 0.75], ["Se", "8g", 0.2306, 0.2366, 0.6176]], "relaxed_in": "r²SCAN+rVV10", "starting_structure": "a calculated one from the Alexandria database", "slab": {"atoms": 24, "thickness_A": 12.6, "surface_cell": {"a": 7.06, "b": 7.06, "gamma": 107.0}}}, "values": {"mean_surface_energy_J_per_m2": 0.52, "work_function_eV": [5.69, 5.4], "mean_tensile_surface_stress_averaged_over_directions_N_per_m": 0.3, "outer_atoms_move_out_from_slab_middle_A": [{"Se": {"least": -0.02, "greatest": 0.23}, "Ag": -0.62, "Cu": -0.69}, {"Se": 0.33}]}, "ground_state": {"method": "r²SCAN+rVV10", "program": "dft", "energy_above_hull_meV_per_atom": 27, "magnetic_order": "none"}, "notes_on_the_results": {"notes": ["Another cut of this face gives 0.62 J/m², as the mean of its two sides."]}, "run_times": {"this_property": ["The learned potential PET-OMat, first guess at the structure, which DFT may not use (8 atoms): 25 s on 4 vCPUs (AMD EPYC).", "The learned potential PET-OMat, screening and relaxations of candidate slabs, 3 runs (at most 112 atoms): from 72 s (1 face) to 6.3 min (14 faces) on 16 vCPUs, summing to 9.9 min.", "r²SCAN+rVV10 relaxation in a fixed cell, 7 runs (cell with vacuum): from 65 s (24 atoms, 36 k-points, 6 steps) to 10 min (48 atoms, 25 k-points, 7 steps) on 16 vCPUs, summing to 30 min.", "r²SCAN+rVV10 single point, 12 runs: from 48 s (8 atoms, 1,024 k-points) to 7.4 min (48 atoms, 50 k-points, cell with vacuum) on 16 vCPUs, summing to 25 min.", "Together these used 17 vCPU-hours.", "These runs were for 7 cuts of its faces together."]}}